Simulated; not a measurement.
{"formula": "Ca2NiOsO6", "space_group": "P2_1/c", "property": "magnetic moments under pressure", "method": {"name": "r²SCAN+U (U = 2.4 eV on Ni), from cells of slightly less and more volume with the shape and atoms relaxed, at 0 K", "program": "dft", "known_error": "In our tests of r²SCAN on three strongly magnetic metals, the net moment's fall with pressure was within 12% of the measured one in two of them, but three times too small in YFe₂, and in 29 crystals whose d ln m/d ln V was 1 or more, another meta-GGA found no magnetic order in half, and typically differed by a factor of two in the rest."}, "notes": ["The values leave out spin–orbit coupling.", "The remaining notes are on the crystal's structure and ground state.", "The magnetic orders were compared without spin–orbit coupling, which is strong on Os, and can change which is lowest.", "r²SCAN+U can choose the wrong magnetic order, or give one to a crystal that really has none."], "caution": "Some of these results are doubtful; see the notes after them.", "values": {"log_moment_slope_with_log_volume": null, "hydrostatic_bulk_modulus_GPa": null}, "structure": {"cell": {"a": 5.352, "b": 5.558, "c": 9.274, "beta": 124.7}, "sites": [["Ca", "4e", 0.2327, 0.0592, 0.7483], ["Ni", "2a", 0, 0, 0], ["Os", "2d", 0.5, 0, 0.5], ["O", "4e", 0.1594, 0.194, 0.4508], ["O", "4e", 0.2677, 0.7116, 0.4524], ["O", "4e", 0.3522, 0.0278, 0.2582]], "relaxed_in": "r²SCAN+U (U = 2.4 eV on Ni)", "starting_structure": "a calculated one from the Materials Project"}, "ground_state": {"method": "r²SCAN+U", "program": "dft", "energy_above_hull_meV_per_atom": 0, "magnetic_order": "ferrimagnetic"}, "notes_on_the_results": {"notes": ["Under pressure the cell's shape doesn't follow smoothly, so the numbers that follow may be far off, and don't count as results. With 2% less and more volume (steps of 0.02 in ln V), and the shape and atoms relaxed, in the same magnetic order, the pressure changes by +3.39 and −3.10 GPa, which is a bulk modulus of 162 GPa. Each 1% of volume changes a by 0.41%, b by 0.17% and c by 0.36%, and the angles too. The integral of the spin density's size, which is 0.36 μB per atom, changes by −0.60% when squeezed and by +0.60% when stretched, so d ln m/d ln V is 0.30.", "The remaining notes are on the crystal's structure and ground state.", "The crystal comes out as a metal with its U, which suits insulators: a U favours moments, and an order of charges or orbitals that would open a gap can be missed.", "Spin–orbit coupling takes the ground state's density of states at the Fermi level from 0.24 to 0.15 per eV per atom."]}, "run_times": {"this_property": ["r²SCAN+U relaxation in a fixed cell, 9 runs (20 atoms, 392 k-points, spin-polarised): from 58 s (2 steps) to 3.1 min (10 steps) on 16 vCPUs (AMD EPYC), summing to 16 min."]}}